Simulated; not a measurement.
{"material": "Pt(111) on Sr-ended SrVO₃(001) (cubic perovskite structure)", "family": "metal films on ceramics with which they would react", "design": {"metal": "Pt(111)", "substrate": "SrVO3(001):Sr"}, "interface": "Pt(111) on Sr-ended SrVO₃(001) (cubic perovskite structure)", "metal_structure": "fcc", "model": "A clean film on a clean face, at 0 K. It is strained to a common cell with at least six of its atoms to a layer, and never to a smaller one or a multiple of that, even where the two lattices match, so it usually meets the face at many different sites. The work of adhesion is the work to part them, or twice the metal's surface energy if that is less. The contact angle follows from it by the Young–Dupré equation.", "method": "r²SCAN+rVV10 with PAW at 450 eV, in the DFT code. The learned potential PET-MAD searched for the face's reconstruction and the film's placing, and DFT relaxed the lowest that it found, with the ceramic's lower half held and the film's outer layers rigid. There is no dipole correction. Each material's crystal and surface energy, and an insulator's band edges, were calculated once beforehand, and aren't among this design's timed runs.", "check_against_measurements": {"summary": "This method failed its check. On 45 pairs that would react, changes in the work of adhesion were 1.3 J/m² from those of liquid drops, mostly read at second hand, where 0.45 was allowed and predicting none gives 0.94. Under half of the large changes had the right sign. The drops' works were divided by 0.78, for temperature. A real drop lies on the products of its reaction, while this film lies on the unreacted crystal. The angle was not scored, and the height and any barrier are unchecked.", "properties": {}}, "warnings": ["This face's ending names its highest atoms, or an ionic crystal's highest cation, which needn't make up its whole outer plane."], "caution": "Some of these results are doubtful; see the notes after them.", "work_of_adhesion_J_per_m2": 1.36, "work_to_part_J_per_m2": 1.36, "work_to_part_before_sides_relax_J_per_m2": 2.25, "work_to_part_by_PET_MAD_J_per_m2": 1.22, "given_back_as_sides_relax_J_per_m2": {"film": 0.35, "ceramic": 0.54}, "contact_angle_degrees": 111, "metal_surface_energy_J_per_m2": 2.1, "ceramic_surface_energy_mean_of_both_faces_J_per_m2": 1.51, "first_layer_above_highest_ceramic_atom_angstrom": 2.96, "first_layer_to_nearest_ceramic_atom": {"Pt–Sr": {"least_angstrom": 3.08, "mean_angstrom": 3.35, "film_atoms": 12, "film_atoms_near_the_least": 8, "near_means_within_angstrom": 0.35}, "Pt–O": {"least_angstrom": 3.18, "mean_angstrom": 3.51, "film_atoms": 12, "film_atoms_near_the_least": 6, "near_means_within_angstrom": 0.35}, "Pt–V": {"least_angstrom": 4.94, "mean_angstrom": 5.15, "film_atoms": 12, "film_atoms_near_the_least": 10, "near_means_within_angstrom": 0.35}}, "in_the_top_angstrom_of_a_cell_of_the_bare_face": "1 O and 1 Sr", "area_angstrom2": 72.9, "film_principal_strains": [-0.0275, -0.0642], "angle_as_laid_between_film_shortest_in_plane_bond_and_face_shortest_repeat_degrees": 14.0, "k_mesh": [5, 2, 1], "crystals": ["SrVO₃ is indexed in Pm-3m, with a = 3.818 Å, as DFT relaxed it. It started from the Crystallography Open Database's entry 1512117, which PET-MAD relaxed first."], "structure_relaxed_by_PET_MAD": {"cell_angstrom": [[3.818, 3.818, 0.0], [-11.453, 7.636, 0.0], [0.0, 0.0, 30.834]], "elements": ["Sr", "Sr", "Sr", "Sr", "Sr", "O", "O", "O", "O", "O", "V", "V", "V", "V", "V", "O", "O", "O", "O", "O", "O", "O", "O", "O", "O", "Sr", "Sr", "Sr", "Sr", "Sr", "O", "O", "O", "O", "O", "V", "V", "V", "V", "V", "O", "O", "O", "O", "O", "O", "O", "O", "O", "O", "Sr", "Sr", "Sr", "Sr", "Sr", "O", "O", "O", "O", "O", "V", "V", "V", "V", "V", "O", "O", "O", "O", "O", "O", "O", "O", "O", "O", "Pt", "Pt", "Pt", "Pt", "Pt", "Pt", "Pt", "Pt", "Pt", "Pt", "Pt", "Pt", "Pt", "Pt", "Pt", "Pt", "Pt", "Pt", "Pt", "Pt", "Pt", "Pt", "Pt", "Pt", "Pt", "Pt", "Pt", "Pt", "Pt", "Pt", "Pt", "Pt", "Pt", "Pt", "Pt", "Pt", "Pt", "Pt", "Pt", "Pt", "Pt", "Pt", "Pt", "Pt", "Pt", "Pt", "Pt", "Pt"], "positions_angstrom": [[-7.646, 7.647, 15.159], [-3.803, 3.816, 15.142], [-3.823, 7.632, 15.139], [-7.654, 11.456, 15.141], [-0.012, 3.828, 15.138], [-5.732, 5.722, 14.98], [-1.913, 1.901, 14.969], [-1.903, 5.73, 14.976], [-5.728, 9.546, 14.984], [-9.553, 9.549, 14.974], [-5.732, 5.728, 13.225], [-1.912, 1.91, 13.211], [-1.911, 5.731, 13.214], [-5.731, 9.547, 13.224], [-9.55, 9.546, 13.219], [-7.638, 5.726, 13.138], [-0.001, 5.732, 13.128], [-3.82, 5.725, 13.14], [-7.637, 9.548, 13.14], [-0.002, 1.904, 13.13], [-5.729, 7.636, 13.141], [-1.906, 3.819, 13.135], [-5.732, 3.82, 13.133], [-9.544, 7.636, 13.138], [1.902, 3.817, 13.128], [-7.637, 7.635, 11.236], [-3.821, 3.821, 11.233], [-3.822, 7.638, 11.234], [-0.0, -0.003, 11.232], [-0.001, 3.817, 11.231], [-5.728, 5.729, 11.206], [-1.909, 1.91, 11.204], [-1.912, 5.727, 11.208], [-5.728, 9.544, 11.207], [1.91, 1.906, 11.204], [-5.727, 5.727, 9.314], [-1.909, 1.909, 9.314], [-1.909, 5.727, 9.314], [-5.727, 9.545, 9.314], [1.909, 1.909, 9.314], [-7.636, 5.727, 9.314], [0.0, 5.727, 9.314], [-3.818, 5.727, 9.314], [-7.636, 9.545, 9.314], [0.0, 1.909, 9.314], [-5.727, 7.636, 9.314], [-1.909, 3.818, 9.314], [-5.727, 3.818, 9.314], [-9.545, 7.636, 9.314], [1.909, 3.818, 9.314], [-7.633, 7.635, 7.322], [-3.815, 3.817, 7.322], [-3.815, 7.635, 7.322], [-11.451, 7.635, 7.322], [0.003, 3.817, 7.322], [-5.725, 5.724, 7.396], [-1.907, 1.906, 7.396], [-1.907, 5.724, 7.396], [-5.725, 9.542, 7.396], [-9.543, 9.542, 7.396], [-5.725, 5.73, 5.61], [-1.907, 1.912, 5.61], [-1.907, 5.73, 5.61], [-5.725, 9.548, 5.61], [1.911, 1.912, 5.61], [-7.63, 5.73, 5.5], [0.006, 5.73, 5.5], [-3.812, 5.73, 5.5], [-7.63, 9.548, 5.5], [0.006, 1.912, 5.5], [-5.715, 7.629, 5.5], [-1.897, 3.811, 5.5], [-5.715, 3.811, 5.5], [-9.533, 7.629, 5.5], [1.92, 3.811, 5.5], [-5.759, 9.09, 18.164], [-12.763, 17.995, 18.124], [-8.306, 9.728, 18.097], [-3.857, 10.997, 18.197], [-14.664, 16.096, 18.121], [-11.487, 12.912, 18.115], [-7.036, 14.178, 18.128], [-6.391, 11.641, 18.109], [-14.038, 13.542, 18.148], [-9.58, 14.818, 18.09], [-8.946, 12.273, 18.126], [-12.134, 15.451, 18.161], [-5.317, 10.865, 20.648], [-16.13, 15.958, 20.628], [-7.861, 11.501, 20.617], [-7.224, 8.959, 20.628], [-14.214, 17.863, 20.648], [-11.032, 14.68, 20.634], [-10.402, 12.134, 20.628], [-5.949, 13.408, 20.624], [-13.582, 15.317, 20.645], [-12.945, 12.772, 20.626], [-8.493, 14.045, 20.62], [-11.67, 17.229, 20.623], [-4.803, 12.808, 23.067], [-4.167, 10.262, 23.067], [-7.348, 13.444, 23.067], [-6.712, 10.899, 23.067], [-6.076, 8.354, 23.067], [-10.53, 16.626, 23.067], [-9.893, 14.08, 23.067], [-9.257, 11.535, 23.067], [-13.075, 17.262, 23.067], [-12.438, 14.717, 23.067], [-11.802, 12.171, 23.067], [-14.984, 15.353, 23.067], [-5.651, 9.838, 25.334], [-12.651, 18.746, 25.334], [-8.196, 10.475, 25.334], [-3.742, 11.747, 25.334], [-14.56, 16.838, 25.334], [-11.378, 13.656, 25.334], [-6.924, 14.929, 25.334], [-6.288, 12.384, 25.334], [-13.923, 14.292, 25.334], [-9.469, 15.565, 25.334], [-8.833, 13.02, 25.334], [-12.014, 16.201, 25.334]]}, "structure_relaxed_by_DFT": {"cell_angstrom": [[3.818, 3.818, 0.0], [-11.453, 7.636, 0.0], [0.0, 0.0, 30.834]], "elements": ["Sr", "Sr", "Sr", "Sr", "Sr", "O", "O", "O", "O", "O", "V", "V", "V", "V", "V", "O", "O", "O", "O", "O", "O", "O", "O", "O", "O", "Sr", "Sr", "Sr", "Sr", "Sr", "O", "O", "O", "O", "O", "V", "V", "V", "V", "V", "O", "O", "O", "O", "O", "O", "O", "O", "O", "O", "Sr", "Sr", "Sr", "Sr", "Sr", "O", "O", "O", "O", "O", "V", "V", "V", "V", "V", "O", "O", "O", "O", "O", "O", "O", "O", "O", "O", "Pt", "Pt", "Pt", "Pt", "Pt", "Pt", "Pt", "Pt", "Pt", "Pt", "Pt", "Pt", "Pt", "Pt", "Pt", "Pt", "Pt", "Pt", "Pt", "Pt", "Pt", "Pt", "Pt", "Pt", "Pt", "Pt", "Pt", "Pt", "Pt", "Pt", "Pt", "Pt", "Pt", "Pt", "Pt", "Pt", "Pt", "Pt", "Pt", "Pt", "Pt", "Pt", "Pt", "Pt", "Pt", "Pt", "Pt", "Pt"], "positions_angstrom": [[-7.646, 7.64, 15.142], [-3.808, 3.803, 15.142], [-3.821, 7.625, 15.136], [-7.643, 11.449, 15.146], [-0.009, 3.822, 15.15], [-5.732, 5.717, 14.955], [-1.901, 1.897, 14.95], [-1.915, 5.733, 14.958], [-5.72, 9.544, 14.962], [-9.561, 9.548, 14.952], [-5.729, 5.723, 13.199], [-1.908, 1.905, 13.195], [-1.911, 5.726, 13.196], [-5.728, 9.543, 13.199], [-9.55, 9.545, 13.197], [-7.638, 5.725, 13.124], [-0.001, 5.729, 13.13], [-3.821, 5.723, 13.125], [-7.637, 9.545, 13.135], [-0.003, 1.903, 13.114], [-5.73, 7.634, 13.131], [-1.907, 3.817, 13.132], [-5.731, 3.815, 13.121], [-9.544, 7.634, 13.13], [1.903, 3.815, 13.117], [-7.637, 7.635, 11.238], [-3.819, 3.817, 11.237], [-3.82, 7.635, 11.236], [0.0, -0.002, 11.236], [-0.001, 3.817, 11.236], [-5.728, 5.727, 11.216], [-1.913, 1.91, 11.215], [-1.909, 5.724, 11.218], [-5.73, 9.544, 11.221], [1.911, 1.905, 11.215], [-5.727, 5.727, 9.314], [-1.909, 1.909, 9.314], [-1.909, 5.727, 9.314], [-5.727, 9.545, 9.314], [1.909, 1.909, 9.314], [-7.636, 5.727, 9.314], [0.0, 5.727, 9.314], [-3.818, 5.727, 9.314], [-7.636, 9.545, 9.314], [0.0, 1.909, 9.314], [-5.727, 7.636, 9.314], [-1.909, 3.818, 9.314], [-5.727, 3.818, 9.314], [-9.545, 7.636, 9.314], [1.909, 3.818, 9.314], [-7.633, 7.635, 7.322], [-3.815, 3.817, 7.322], [-3.815, 7.635, 7.322], [-11.451, 7.635, 7.322], [0.003, 3.817, 7.322], [-5.725, 5.724, 7.396], [-1.907, 1.906, 7.396], [-1.907, 5.724, 7.396], [-5.725, 9.542, 7.396], [-9.543, 9.542, 7.396], [-5.725, 5.73, 5.61], [-1.907, 1.912, 5.61], [-1.907, 5.73, 5.61], [-5.725, 9.548, 5.61], [1.911, 1.912, 5.61], [-7.63, 5.73, 5.5], [0.006, 5.73, 5.5], [-3.812, 5.73, 5.5], [-7.63, 9.548, 5.5], [0.006, 1.912, 5.5], [-5.715, 7.629, 5.5], [-1.897, 3.811, 5.5], [-5.715, 3.811, 5.5], [-9.533, 7.629, 5.5], [1.92, 3.811, 5.5], [-5.797, 9.095, 18.113], [-12.799, 18.0, 18.078], [-8.342, 9.73, 18.054], [-3.889, 11.005, 18.188], [-14.701, 16.103, 18.118], [-11.522, 12.919, 18.065], [-7.071, 14.182, 18.135], [-6.427, 11.645, 18.096], [-14.069, 13.548, 18.113], [-9.614, 14.823, 18.045], [-8.983, 12.277, 18.109], [-12.164, 15.46, 18.167], [-5.3, 10.841, 20.578], [-16.111, 15.934, 20.551], [-7.84, 11.478, 20.545], [-7.205, 8.936, 20.549], [-14.196, 17.842, 20.578], [-11.013, 14.658, 20.558], [-10.385, 12.112, 20.553], [-5.928, 13.387, 20.562], [-13.566, 15.293, 20.578], [-12.925, 12.75, 20.547], [-8.476, 14.024, 20.549], [-11.654, 17.208, 20.548], [-4.794, 12.819, 22.98], [-4.157, 10.274, 22.98], [-7.339, 13.455, 22.98], [-6.703, 10.91, 22.98], [-6.066, 8.365, 22.98], [-10.52, 16.637, 22.98], [-9.884, 14.092, 22.98], [-9.248, 11.546, 22.98], [-13.066, 17.273, 22.98], [-12.429, 14.728, 22.98], [-11.793, 12.183, 22.98], [-14.975, 15.364, 22.98], [-5.642, 9.85, 25.247], [-12.641, 18.758, 25.247], [-8.187, 10.486, 25.247], [-3.733, 11.759, 25.247], [-14.55, 16.849, 25.247], [-11.369, 13.668, 25.247], [-6.915, 14.94, 25.247], [-6.278, 12.395, 25.247], [-13.914, 14.304, 25.247], [-9.46, 15.576, 25.247], [-8.824, 13.031, 25.247], [-12.005, 16.213, 25.247]]}, "notes_on_the_results": {"known_limit": "The work to part is the strained film's, while the metal's surface energy is the unstrained one. The contact angle, the cap on the work of adhesion and any interface energy therefore mix the two, and may be biased where the strain changes the film's area by over 5%, as it does in this cell. The size of that bias wasn't calculated. There is no Hubbard U, and no spin unless the metal is a magnet, so the oxide's metal ions at the cut face may be poorly described. ", "warnings": ["Relaxed from where they part, the two sides would give 1.69 J/m². The work to part is less, since a side lies lower when it's relaxed as it was first made.", "By PET-MAD's energies of known phases, these two would react, by 0.07 eV an atom. This is their contact before any new phase has grown."]}, "run_times": ["search of a film's placings with PET-MAD (123 atoms): 82 s on 16 vCPUs (AMD EPYC).", "r²SCAN+rVV10 relaxation of a slab, 5 runs (48 to 123 atoms): 102 to 671 s each on 16 vCPUs (Intel Xeon)."]}